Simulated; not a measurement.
{"formula": "Rb2MgBr4", "space_group": "I4/mmm", "property": "Bader charges", "method": {"name": "r²SCAN+rVV10, with Bader's analysis of the density", "program": "our DFT code", "known_error": "In our tests on over 100 crystals, our DFT code's and VASP's mean charges of an element differed by 0.01 e in the median, and by about 0.3 e at most, in perchlorates, where our DFT code's match a calculation with all the electrons."}, "notes": ["A Bader charge is not an oxidation state: in a salt it's usually smaller, and in an alloy it also counts how the atoms share the space.", "Our own script averages the atoms' charges, and gives any maximum of the density on a bond between two like atoms of a non-metal or metalloid to those atoms.", "The remaining notes are on the crystal's structure and ground state.", "The gap of a halide in r²SCAN+rVV10 is typically 25 to 35% too narrow, by our tests."], "caution": "The crystal's structure or ground state is in some doubt; see the notes after the results.", "values": {"mean_charges_e": {"Rb": 0.86, "Mg": 1.72, "Br": -0.86}, "mean_basin_volumes_Å3": {"Rb": 29.3, "Mg": 5.8, "Br": 40.7}}, "structure": {"cell": {"a": 5.262, "c": 16.884}, "sites": [["Rb", "4e", 0, 0, 0.3584], ["Mg", "2a", 0, 0, 0], ["Br", "4c", 0, 0.5, 0], ["Br", "4e", 0, 0, 0.1586]], "relaxed_in": "r²SCAN+rVV10", "starting_structure": "a calculated one, made by putting other elements into a structure from the Materials Project or the Crystallography Open Database and relaxing it with the learned potential PET-OMat"}, "ground_state": {"method": "r²SCAN+rVV10", "program": "our DFT code", "energy_above_hull_meV_per_atom": 8, "magnetic_order": "none"}, "notes_on_the_results": {"notes": ["The basins leave out 3% of the cell, where the density is under 0.001 electrons per bohr³.", "The remaining notes are on the crystal's structure and ground state.", "Learned potentials relaxed some other structures of this formula and put them higher, and DFT didn't calculate them, so one may still be lower."]}, "run_times": {"this_property": ["Our DFT code, r²SCAN+rVV10 single point with Bader charges (7 atoms, 147 k-points): 18 s on 4 vCPUs (Intel Xeon)."]}}